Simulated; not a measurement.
{"series": "Guests making the same hops into vacancies of amorphous Ni₅₀Ta₅₀, in which only the guest changes", "guest": "Re", "host": "amorphous Ni₅₀Ta₅₀", "what": "One Re atom on a site of Ni or Ta, hopping into a vacancy of that site's element beside it. A real glass needn't diffuse by vacancies, which can close up, above all when it's warm.", "method": "Plane-wave PAW DFT in our DFT code, in neutral cells at the host's own lattice, with a Gaussian smearing of 0.1 eV and no vibrational terms. r²SCAN relaxed the atoms to about 0.025 eV/Å, and ran climbing-image elastic bands to 0.06, at the one k-point (¼, ¼, ¼) and without the program's default test that a top has only one unstable direction. Its energies are single points with a search for lower electronic states, on a shifted 2×2×2 mesh, with a smooth cutoff centred on 510 eV, and are extrapolated to no smearing. PBEsol and RPBE have the same structures, scaled to the host's volume in that functional, with no relaxation or search of their own, so a very low barrier can come out negative. They start from r²SCAN's state, or for a foreign guest from V to Ni afresh, with a moment on it.", "search": "The learned potential PET-MAD-S 1.6 tried 96 random vacancies, each with up to three of its nearest like atoms. 76 stayed open at both ends of a hop with a barrier, and each took its easiest such hop. r²SCAN ran 12 of them for the host's own atom, and these are among those that it confirmed. So they aren't a fair sample of all its sites, and probably favour that atom over a guest. A guest starts from that atom's band. The potential also relaxed three bowed paths for it, and r²SCAN ran the lowest that went another way, if that was about as low. Other neighbours' hops, and the vacancy's way back round the guest, weren't tried.", "definitions": "The substitution energy is that of exchanging a host atom for the guest, with both elements as reservoirs. It and the binding count from any lower state to which the host relaxed once its atom was put back (host_settled_by_eV). A vacancy's formation energy is against its own element too. The binding is positive where the guest makes the vacancy cheaper to form. The barrier is the path's top over its start. The activation over the host's own atom is the guest's barrier, less that atom's on the same hop and less the binding. An element's reference is its crystal, relaxed in each functional: hexagonal close-packed Re; face-centred cubic Ni (μB an atom: 0.7 in r²SCAN, 0.6 in PBEsol, 0.7 in RPBE); body-centred cubic Ta. A rate is (kT/h) exp(−barrier/kT), with that prefactor assumed, for a guest that is already at the start. It ignores the hop back, and so is no rate of diffusion. Neighbours lie within 0.45 Å of the sum of the two covalent radii. Charges and volumes are Bader's, and are null where the program warned of unstable basins at or beside the guest, and for Be, whose charges proved erratic. Moments are Hirshfeld's, and in a host that is otherwise no magnet a small one on the cell alone may be an artefact. atoms_near lists those within 3.6 Å of the guest, by their x, y and z from it in Å. band is at the one k-point, and gives each image's distance of the guest from its start in Å, and its energy in eV. Of the other bands, an unfinished one was usually stopped as too high, so its top is no saddle, and one to no well ends under 0.05 eV below its top. band's_warnings are the program's own codes. estimated_change_at_a_relaxed_volume_eV comes from the pressures and the bulk modulus, and isn't included in any value.", "lab_check": "This missed its check. In 14 cases in glasses of metals alone, changes between guests in the main method's mean activation over the host's own atom were set against those in measured activation energies of diffusion (Hahn et al., 1987; Dörner and Mehrer, 1991; Sharma et al., 1994; Faupel et al., 2003). They were off by a mean of 0.28 eV, or 99% of their measured size, and 3 of the 6 over 0.3 eV had the right sign. No barrier, binding, substitution energy or vacancy's energy was checked by itself.", "known_errors": "Sites differ, and one guest's barriers in one host scatter by a median 60% of their mean. A missed path leaves a barrier too high. Twice as many bowed paths from another seed moved 48 barriers by a mean of 0.000 eV (0.0% of their mean size). Going from the one k-point to the mesh moved 1309 barriers of voids and vacancies by a mean of 0.05 eV (5% of their mean size), and a 3×3×3 mesh then moved 16 voids' barriers by a mean of 0.02 eV (1% of their mean size). VASP's r²SCAN, on the same structures, differed from 23 barriers by a mean of 0.005 eV (0.5% of their mean size). The test of a top's order left 13 voids' barriers unchanged, 12 of them in metallic glasses. Three more, in trial cells of nitrides, gave no comparison, as the repeat found a lower start. No larger cell was tried.", "the_host": {"cells": "3 periodic cells with no surface, chosen from four or five for a low energy and no strong Bragg peak, though so small a cell can be partly ordered or demixed. Learned potentials quenched them from the melt (NEP89, under 1 GPa, at about 2 and 8 K/ps). The learned PET-MAD-S 1.6 annealed each briefly and kept whichever of 450 or more local disturbances, swaps of unlike atoms among them, lowered it, and r²SCAN relaxed it to about zero stress. Such a glass can still settle further, and a deposited film can be more porous, less pure or crystalline.", "atoms_in_a_cell": {"Ni": 50, "Ta": 50}, "in_r²SCAN_without_spin": {"density_g_cm3": 13.91, "one_cell's_rough_bulk_modulus_GPa": 230, "states_at_the_Fermi_level_per_eV_and_atom": 0.83, "mean_Bader_charges_e": {"Ni": -0.81, "Ta": 0.81}}}, "over_the_hops": {"on_Ni_sites": {"substitution_energy_eV": {"count": 2, "mean": {"r²SCAN": 0.58, "PBEsol": 0.7, "RPBE": 0.6}, "r²SCAN's_range": [0.45, 0.7], "r²SCAN's_standard_error": 0.13, "methods'_agreement_beyond_0.05_eV": {"on_each_member's_sign": {"agree": 2, "disagree": 0}, "on_each_pair's_order": {"agree": 1, "disagree": 0}}}, "binding_to_the_vacancy_eV": {"count": 2, "mean": {"r²SCAN": 0.23, "PBEsol": 0.24, "RPBE": 0.22}, "r²SCAN's_range": [0.19, 0.27], "r²SCAN's_standard_error": 0.04, "methods'_agreement_beyond_0.05_eV": {"on_each_member's_sign": {"agree": 2, "disagree": 0}, "on_each_pair's_order": {"agree": 1, "disagree": 0}}}, "barrier_eV": {"count": 2, "mean": {"r²SCAN": 1.46, "PBEsol": 1.48, "RPBE": 1.33}, "r²SCAN's_range": [0.72, 2.21], "r²SCAN's_standard_error": 0.75, "methods'_agreement_beyond_0.05_eV": {"on_each_member's_sign": {"agree": 2, "disagree": 0}, "on_each_pair's_order": {"agree": 1, "disagree": 0}}}, "activation_over_the_host's_own_atom_eV": {"count": 2, "mean": {"r²SCAN": -0.29, "PBEsol": -0.26, "RPBE": -0.24}, "r²SCAN's_range": [-0.41, -0.17], "r²SCAN's_standard_error": 0.12, "methods'_agreement_beyond_0.05_eV": {"on_each_member's_sign": {"agree": 2, "disagree": 0}, "on_each_pair's_order": {"agree": 1, "disagree": 0}}}}, "on_Ta_sites": {"substitution_energy_eV": {"count": 2, "mean": {"r²SCAN": -0.24, "PBEsol": -0.17, "RPBE": -0.15}, "r²SCAN's_range": [-0.38, -0.09], "r²SCAN's_standard_error": 0.14, "methods'_agreement_beyond_0.05_eV": {"on_each_member's_sign": {"agree": 1, "disagree": 0, "too_close_to_tell": 1}, "on_each_pair's_order": {"agree": 1, "disagree": 0}}}, "binding_to_the_vacancy_eV": {"count": 2, "mean": {"r²SCAN": -0.57, "PBEsol": -0.57, "RPBE": -0.5}, "r²SCAN's_range": [-0.58, -0.57], "r²SCAN's_standard_error": 0.0, "methods'_agreement_beyond_0.05_eV": {"on_each_member's_sign": {"agree": 2, "disagree": 0}, "on_each_pair's_order": {"agree": 0, "disagree": 0, "too_close_to_tell": 1}}}, "barrier_eV": {"count": 2, "mean": {"r²SCAN": 0.85, "PBEsol": 0.74, "RPBE": 0.83}, "r²SCAN's_range": [0.55, 1.14], "r²SCAN's_standard_error": 0.29, "methods'_agreement_beyond_0.05_eV": {"on_each_member's_sign": {"agree": 2, "disagree": 0}, "on_each_pair's_order": {"agree": 1, "disagree": 0}}}, "activation_over_the_host's_own_atom_eV": {"count": 2, "mean": {"r²SCAN": 1.22, "PBEsol": 1.18, "RPBE": 1.12}, "r²SCAN's_range": [0.88, 1.57], "r²SCAN's_standard_error": 0.34, "methods'_agreement_beyond_0.05_eV": {"on_each_member's_sign": {"agree": 2, "disagree": 0}, "on_each_pair's_order": {"agree": 1, "disagree": 0}}}}}, "hops": [{"hop": 1, "cell": 1, "between_sites_of": "Ni", "barrier_eV": {"r²SCAN": 0.72, "PBEsol": 0.66, "RPBE": 0.71}, "end_over_start_eV": {"r²SCAN": 0.41, "PBEsol": 0.39, "RPBE": 0.4}, "substitution_energy_eV": {"r²SCAN": 0.45, "PBEsol": 0.58, "RPBE": 0.44}, "binding_to_the_vacancy_eV": {"r²SCAN": 0.19, "PBEsol": 0.17, "RPBE": 0.15}, "activation_over_the_host's_own_atom_eV": {"r²SCAN": -0.41, "PBEsol": -0.38, "RPBE": -0.27}, "barrier_of_the_host's_own_atom_eV": {"r²SCAN": 0.93, "PBEsol": 0.86, "RPBE": 0.83}, "vacancy's_formation_energy_with_no_guest_eV": {"r²SCAN": 1.58, "PBEsol": 1.68, "RPBE": 1.55}, "log10_of_the_hop's_rate_per_s": {"100 °C": {"r²SCAN": 3.2, "PBEsol": 4.0, "RPBE": 3.3, "spread": 0.8}, "400 °C": {"r²SCAN": 7.8, "PBEsol": 8.2, "RPBE": 7.8, "spread": 0.4}}, "in_r²SCAN": {"with_no_vacancy": {"distance_from_the_site_Å": 0.1, "neighbours": {"Ni": {"count": 3, "shortest_Å": 2.48, "mean_Å": 2.69}, "Ta": {"count": 9, "shortest_Å": 2.59, "mean_Å": 2.82}}, "charge_e": -1.33, "volume_Å³": 19.4, "moment_μB": 0.0}, "at_the_start": {"neighbours": {"Ni": {"count": 1, "shortest_Å": 2.63, "mean_Å": 2.63}, "Ta": {"count": 9, "shortest_Å": 2.58, "mean_Å": 2.82}}, "charge_e": -1.42, "volume_Å³": 21.5, "moment_μB": 0.0, "atoms_near": "Ta -0.14 0.89 -2.42; Ta -0.20 -2.52 0.55; Ni -0.60 1.43 2.12; Ta -2.32 -0.41 1.29; Ta 1.77 0.23 2.02; Ta 2.37 0.86 -0.95; Ta 0.86 2.66 0.18; Ta -2.08 1.99 -0.18; Ta 1.25 -1.68 -2.07; Ni 2.82 -1.53 0.20; Ta -0.34 -1.34 3.25"}, "at_the_top": {"neighbours": {"Ni": {"count": 1, "shortest_Å": 2.94, "mean_Å": 2.94}, "Ta": {"count": 9, "shortest_Å": 2.47, "mean_Å": 2.86}}, "charge_e": -1.32, "volume_Å³": 22.1, "moment_μB": 0.0, "atoms_near": "Ta 0.65 1.57 -1.80; Ta 0.66 -1.85 1.51; Ta -1.56 0.24 2.13; Ta 2.07 -1.10 -1.41; Ta -2.59 0.28 -1.30; Ni 0.44 -2.80 -0.80; Ta -1.35 2.59 0.56; Ta -2.09 -2.16 0.10; Ta -0.95 -1.66 -2.60; Ta 2.99 1.34 -0.16; Ni 0.14 2.02 2.86"}, "moving_most_across_the_top": "the guest", "at_the_end": {"neighbours": {"Ni": {"count": 1, "shortest_Å": 2.76, "mean_Å": 2.76}, "Ta": {"count": 8, "shortest_Å": 2.55, "mean_Å": 2.73}}, "charge_e": -1.47, "volume_Å³": 21.7, "moment_μB": 0.0}, "jump_Å": 1.83, "neighbours_left_behind": 5, "other_atoms_that_moved_over_1_Å": [], "band": [[0.0, 0.0], [0.2, 0.08], [0.5, 0.28], [0.9, 0.5], [1.2, 0.7], [1.6, 0.55], [1.8, 0.48]], "moved_with_spin": false, "rise_in_the_cell's_pressure_from_start_to_top_GPa": -0.22, "estimated_change_at_a_relaxed_volume_eV": {"barrier": 0.0}}}, {"hop": 2, "cell": 1, "between_sites_of": "Ni", "barrier_eV": {"r²SCAN": 2.21, "PBEsol": 2.29, "RPBE": 1.94}, "end_over_start_eV": {"r²SCAN": 1.79, "PBEsol": 1.95, "RPBE": 1.64}, "substitution_energy_eV": {"r²SCAN": 0.7, "PBEsol": 0.83, "RPBE": 0.75}, "binding_to_the_vacancy_eV": {"r²SCAN": 0.27, "PBEsol": 0.3, "RPBE": 0.29}, "activation_over_the_host's_own_atom_eV": {"r²SCAN": -0.17, "PBEsol": -0.13, "RPBE": -0.22}, "barrier_of_the_host's_own_atom_eV": {"r²SCAN": 2.12, "PBEsol": 2.13, "RPBE": 1.87}, "vacancy's_formation_energy_with_no_guest_eV": {"r²SCAN": 0.81, "PBEsol": 0.81, "RPBE": 0.8}, "log10_of_the_hop's_rate_per_s": {"100 °C": {"r²SCAN": -17.0, "PBEsol": -18.1, "RPBE": -13.4, "spread": 4.7}, "400 °C": {"r²SCAN": -3.4, "PBEsol": -4.0, "RPBE": -1.4, "spread": 2.6}}, "in_r²SCAN": {"with_no_vacancy": {"distance_from_the_site_Å": 0.3, "neighbours": {"Ni": {"count": 6, "shortest_Å": 2.42, "mean_Å": 2.59}, "Ta": {"count": 7, "shortest_Å": 2.64, "mean_Å": 2.91}}, "charge_e": -0.74, "volume_Å³": 17.9, "moment_μB": 0.0}, "at_the_start": {"neighbours": {"Ni": {"count": 5, "shortest_Å": 2.48, "mean_Å": 2.62}, "Ta": {"count": 7, "shortest_Å": 2.62, "mean_Å": 2.88}}, "charge_e": -0.89, "volume_Å³": 19.1, "moment_μB": 0.0, "atoms_near": "Ni -2.35 0.20 0.75; Ni -1.45 1.81 -0.89; Ni 1.28 -1.56 -1.46; Ta 1.69 -1.63 1.18; Ta -0.53 1.51 2.08; Ta 1.00 1.05 -2.33; Ni 2.68 0.39 -0.66; Ta -1.05 -2.43 -0.98; Ni -1.45 0.03 -2.44; Ta -1.03 -1.87 1.94; Ta 2.21 1.48 1.71; Ta 0.88 3.15 -0.15"}, "at_the_top": {"neighbours": {"Ni": {"count": 2, "shortest_Å": 2.8, "mean_Å": 2.85}, "Ta": {"count": 8, "shortest_Å": 2.5, "mean_Å": 2.72}}, "charge_e": -1.34, "volume_Å³": 20.2, "moment_μB": 0.0, "atoms_near": "Ta -1.14 2.06 -0.84; Ta 1.43 -1.72 -1.19; Ta -0.40 -0.54 2.44; Ta -1.39 -2.26 -0.26; Ta 1.99 1.72 -0.44; Ni -1.82 -0.31 -2.10; Ta 2.38 -0.41 1.47; Ni 0.67 -2.57 1.16; Ta 0.47 2.19 2.00; Ta -2.89 -0.30 0.75; Ni 1.84 0.62 -2.55; Ni -2.02 1.88 2.02"}, "moving_most_across_the_top": "the guest", "at_the_end": {"neighbours": {"Ni": {"count": 3, "shortest_Å": 2.86, "mean_Å": 2.92}, "Ta": {"count": 8, "shortest_Å": 2.45, "mean_Å": 2.68}}, "charge_e": -1.56, "volume_Å³": 20.5, "moment_μB": 0.0}, "jump_Å": 2.65, "neighbours_left_behind": 7, "other_atoms_that_moved_over_1_Å": ["Ni 1.0"], "band": [[0.0, 0.0], [0.3, 0.1], [0.6, 0.71], [1.2, 1.94], [1.9, 1.97], [2.1, 1.95], [2.4, 2.17], [2.7, 1.89], [2.6, 1.73]], "moved_with_spin": false, "rise_in_the_cell's_pressure_from_start_to_top_GPa": 1.22, "estimated_change_at_a_relaxed_volume_eV": {"barrier": 0.01}}}, {"hop": 3, "cell": 2, "between_sites_of": "Ta", "barrier_eV": {"r²SCAN": 0.55, "PBEsol": 0.46, "RPBE": 0.55}, "end_over_start_eV": {"r²SCAN": 0.08, "PBEsol": 0.02, "RPBE": 0.1}, "substitution_energy_eV": {"r²SCAN": -0.38, "PBEsol": -0.29, "RPBE": -0.27}, "binding_to_the_vacancy_eV": {"r²SCAN": -0.57, "PBEsol": -0.57, "RPBE": -0.5}, "activation_over_the_host's_own_atom_eV": {"r²SCAN": 0.88, "PBEsol": 0.86, "RPBE": 0.8}, "barrier_of_the_host's_own_atom_eV": {"r²SCAN": 0.25, "PBEsol": 0.17, "RPBE": 0.26}, "vacancy's_formation_energy_with_no_guest_eV": {"r²SCAN": 1.51, "PBEsol": 1.63, "RPBE": 1.46}, "log10_of_the_hop's_rate_per_s": {"100 °C": {"r²SCAN": 5.4, "PBEsol": 6.7, "RPBE": 5.4, "spread": 1.3}, "400 °C": {"r²SCAN": 9.0, "PBEsol": 9.7, "RPBE": 9.0, "spread": 0.7}}, "in_r²SCAN": {"with_no_vacancy": {"distance_from_the_site_Å": 0.1, "neighbours": {"Ni": {"count": 4, "shortest_Å": 2.5, "mean_Å": 2.72}, "Ta": {"count": 10, "shortest_Å": 2.55, "mean_Å": 3.0}}, "charge_e": -1.03, "volume_Å³": 19.5, "moment_μB": 0.0}, "at_the_start": {"neighbours": {"Ni": {"count": 4, "shortest_Å": 2.55, "mean_Å": 2.78}, "Ta": {"count": 9, "shortest_Å": 2.68, "mean_Å": 3.03}}, "charge_e": -1.0, "volume_Å³": 21.3, "moment_μB": 0.0, "atoms_near": "Ni -1.37 -2.14 -0.27; Ta -1.57 -0.65 2.08; Ta 1.17 0.41 2.37; Ta 1.01 -2.24 1.17; Ta -0.31 2.70 -0.38; Ni -2.01 1.21 -1.45; Ta 2.66 -0.51 -0.57; Ni 1.99 1.86 -0.55; Ni -2.43 1.53 0.89; Ta 0.82 -2.07 -2.09; Ta -1.85 -1.24 -2.64; Ta -3.44 -0.61 -0.41"}, "at_the_top": {"neighbours": {"Ni": {"count": 4, "shortest_Å": 2.55, "mean_Å": 2.74}, "Ta": {"count": 8, "shortest_Å": 2.52, "mean_Å": 3.09}}, "charge_e": -0.65, "volume_Å³": 20.6, "moment_μB": 0.0, "atoms_near": "Ta 0.59 -2.23 -1.02; Ni -2.34 1.01 -0.10; Ni 1.86 1.72 0.69; Ta -0.52 2.40 0.97; Ta 2.48 -0.70 0.70; Ni -1.60 -2.07 0.88; Ni 1.68 -0.23 -2.49; Ta -2.21 -1.43 -1.52; Ta 0.69 -2.30 2.24; Ni -1.24 2.68 -1.48; Ni -1.90 0.67 -2.63; Ta -1.71 -0.39 2.88; Ni 3.14 0.96 -1.32; Ta 0.95 0.33 3.40; Ni -0.30 -0.99 -3.43"}, "moving_most_across_the_top": "the guest", "at_the_end": {"neighbours": {"Ni": {"count": 7, "shortest_Å": 2.57, "mean_Å": 2.73}, "Ta": {"count": 6, "shortest_Å": 2.67, "mean_Å": 2.87}}, "charge_e": -0.55, "volume_Å³": 19.5, "moment_μB": 0.0}, "jump_Å": 2.21, "neighbours_left_behind": 7, "other_atoms_that_moved_over_1_Å": [], "band": [[0.0, 0.0], [0.4, 0.19], [0.7, 0.33], [1.2, 0.46], [1.6, 0.34], [2.0, 0.05], [2.2, -0.05]], "moved_with_spin": false, "rise_in_the_cell's_pressure_from_start_to_top_GPa": -0.48, "estimated_change_at_a_relaxed_volume_eV": {"barrier": -0.04}}}, {"hop": 4, "cell": 3, "between_sites_of": "Ta", "barrier_eV": {"r²SCAN": 1.14, "PBEsol": 1.03, "RPBE": 1.12}, "end_over_start_eV": {"r²SCAN": -0.49, "PBEsol": -0.55, "RPBE": -0.38}, "substitution_energy_eV": {"r²SCAN": -0.09, "PBEsol": -0.04, "RPBE": -0.04}, "binding_to_the_vacancy_eV": {"r²SCAN": -0.58, "PBEsol": -0.57, "RPBE": -0.49}, "activation_over_the_host's_own_atom_eV": {"r²SCAN": 1.57, "PBEsol": 1.5, "RPBE": 1.44}, "barrier_of_the_host's_own_atom_eV": {"r²SCAN": 0.15, "PBEsol": 0.1, "RPBE": 0.17}, "vacancy's_formation_energy_with_no_guest_eV": {"r²SCAN": 2.99, "PBEsol": 3.06, "RPBE": 2.75}, "log10_of_the_hop's_rate_per_s": {"100 °C": {"r²SCAN": -2.5, "PBEsol": -1.0, "RPBE": -2.2, "spread": 1.5}, "400 °C": {"r²SCAN": 4.6, "PBEsol": 5.5, "RPBE": 4.8, "spread": 0.9}}, "in_r²SCAN": {"with_no_vacancy": {"distance_from_the_site_Å": 0.1, "neighbours": {"Ni": {"count": 5, "shortest_Å": 2.5, "mean_Å": 2.61}, "Ta": {"count": 8, "shortest_Å": 2.59, "mean_Å": 2.95}}, "charge_e": -0.82, "volume_Å³": 18.6, "moment_μB": 0.0}, "at_the_start": {"neighbours": {"Ni": {"count": 5, "shortest_Å": 2.47, "mean_Å": 2.59}, "Ta": {"count": 7, "shortest_Å": 2.57, "mean_Å": 2.98}}, "charge_e": -0.59, "volume_Å³": 19.7, "moment_μB": 0.0, "atoms_near": "Ni 1.39 1.42 1.46; Ni -1.36 -0.80 -1.96; Ni 0.16 -2.42 -0.80; Ta -2.50 -0.39 0.46; Ni 0.74 2.47 -0.68; Ni 0.29 0.90 -2.55; Ta -1.09 1.92 1.68; Ta 1.88 -1.84 1.07; Ta -1.72 1.90 -1.33; Ta -0.80 -2.60 1.60; Ta 0.61 -0.17 3.13; Ta 0.80 -1.41 -3.01; Ni -2.08 -0.66 2.76"}, "at_the_top": {"neighbours": {"Ni": {"count": 7, "shortest_Å": 2.4, "mean_Å": 2.75}, "Ta": {"count": 6, "shortest_Å": 2.6, "mean_Å": 3.25}}, "charge_e": -0.13, "volume_Å³": 20.6, "moment_μB": 0.0, "atoms_near": "Ni 0.12 1.66 1.73; Ni -0.99 -2.33 -0.41; Ni -0.78 1.01 -2.26; Ta 0.89 -1.94 1.49; Ni -0.44 2.64 -0.41; Ni 1.41 -2.27 -1.09; Ni -2.40 -0.63 -1.55; Ta -0.34 -1.33 -2.70; Ni 2.06 2.35 0.43; Ta 2.43 0.43 2.14; Ni 3.10 -1.27 0.47; Ta -0.48 -0.07 3.35; Ta -2.82 1.97 -1.01"}, "moving_most_across_the_top": "the guest", "at_the_end": {"neighbours": {"Ni": {"count": 8, "shortest_Å": 2.53, "mean_Å": 2.7}, "Ta": {"count": 6, "shortest_Å": 2.72, "mean_Å": 3.1}}, "charge_e": -0.23, "volume_Å³": 19.1, "moment_μB": 0.0}, "jump_Å": 2.48, "neighbours_left_behind": 7, "other_atoms_that_moved_over_1_Å": [], "band": [[0.0, 0.0], [0.2, 0.16], [0.7, 0.83], [1.2, 1.22], [1.9, 0.54], [2.3, -0.24], [2.5, -0.41]], "moved_with_spin": false, "rise_in_the_cell's_pressure_from_start_to_top_GPa": -0.39, "estimated_change_at_a_relaxed_volume_eV": {"barrier": -0.02}}}], "run_times": ["r²SCAN relaxations and elastic bands in our DFT code, for a hop into a vacancy, 7 runs (99 atoms): 30 to 57 s each on one H100.", "searches for lower electronic states, and single points in r²SCAN, PBEsol and RPBE, in our DFT code, 6 runs (99 to 100 atoms): 58 to 183 s each on one H200.", "a search for paths on the learned potential PET-MAD-S 1.6, 4 runs (99 atoms): 387 to 630 s each on 4 vCPUs (AMD EPYC).", "searches for lower electronic states, and single points in r²SCAN, PBEsol and RPBE, in our DFT code, 9 runs (99 to 100 atoms): 57 to 213 s each on one H100.", "r²SCAN relaxations in our DFT code, of a guest on the host's site, 4 runs (100 atoms): 304 to 383 s each on 8 vCPUs (AMD EPYC 9755).", "r²SCAN relaxations and elastic bands in our DFT code, for a hop into a vacancy (99 atoms): 27 s on one H200.", "r²SCAN relaxation of an element's crystal in our DFT code, 3 runs (1 to 2 atoms): 7 to 13 s each on 8 vCPUs (AMD EPYC).", "PBEsol relaxation of an element's crystal in our DFT code, 3 runs (1 to 2 atoms): 7 to 9 s each on 8 vCPUs (AMD EPYC).", "RPBE relaxation of an element's crystal in our DFT code, 3 runs (1 to 2 atoms): 8 to 10 s each on 8 vCPUs (AMD EPYC)."]}